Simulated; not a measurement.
{"formula": "MnBPO", "space_group": "Pmc2_1", "property": "band gap", "method": {"name": "HSE06, without phonons or spin–orbit coupling", "program": "dft", "known_error": "In our tests on eight chalcogenides of divalent manganese, HSE06 missed the measured gap by 0.3 eV on average, and was about 1 eV too narrow in the one oxide."}, "notes": ["Whether the gap is direct is judged in the zone of the magnetic cell, which is twice as large as the crystal's primitive cell and folds its bands.", "HSE06 can hold up moments and open a false gap in a compound that is really a metal, as many with one d electron or a mixed valence are.", "The remaining notes are on the crystal's structure and ground state.", "r²SCAN can give a metal moments that are too large, or that the real one lacks, and can choose the wrong order."], "caution": "The crystal's structure or ground state is in some doubt; see the notes after the results.", "structure": {"cell": {"a": 3.309, "b": 6.489, "c": 4.649}, "sites": [["Mn", "2a", 0, 0.1471, 0], ["B", "2b", 0.5, 0.3999, 0.4023], ["P", "2a", 0, 0.2335, 0.5047], ["O", "2b", 0.5, 0.4098, 0.0722]], "relaxed_in": "r²SCAN", "starting_structure": "a calculated one from the Open Quantum Materials Database"}, "values": {"band_gap_eV": 0.51, "gap_type": "indirect", "least_direct_gap_eV": 1.09}, "ground_state": {"method": "r²SCAN", "program": "dft", "energy_above_hull_meV_per_atom": 394, "band_gap_eV": 0.0, "magnetic_order": "antiferromagnetic"}, "notes_on_the_results": {"notes": ["The structure was relaxed as a metal's, since r²SCAN leaves it no gap.", "The remaining notes are on the crystal's structure and ground state.", "The ground state's bands, in r²SCAN, touch or overlap only slightly, and that functional can close a real gap."]}, "run_times": {"this_property": ["HSE06 single point with band energies (16 atoms, 90 k-points, bands at 4 k-points, spin-polarised): 95 s on 16 vCPUs (AMD EPYC).", "PBEsol+U single point, 2 runs (16 atoms, 24 k-points, spin-polarised): 8 to 10 s each on 4 vCPUs (AMD EPYC).", "PBEsol+U search for the lowest filling of the orbitals (16 atoms, 24 k-points, spin-polarised, light settings): 13 s on 4 vCPUs (AMD EPYC).", "HSE06 single point with band energies (16 atoms, 90 k-points, bands at 4 k-points, spin-polarised): 4.6 min on 16 vCPUs (AMD EPYC).", "Together these used 1.7 vCPU-hours."]}}